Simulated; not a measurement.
{"formula": "Pb2Mo(PO4)(P2O7)", "space_group": "P2_1/c", "property": "band gap", "method": {"name": "HSE06, without phonons or spin–orbit coupling", "program": "dft", "known_error": "In our one test on a magnet of a 4d or 5d metal HSE06's gap was about 2 eV wider than the measured one, and in 44 magnetic insulators of 3d metals it missed by 0.7 eV on average."}, "notes": ["Spin–orbit coupling, which is left out, may narrow this gap.", "In our tests on 186 insulators with lead, it took 0.3 eV off the gap in the median, and up to 1.4.", "HSE06's band edges were sought on its k-mesh, at points where the ground state's bands lie at or near their edges, and where its own levels pointed to a narrower gap. So a place that symmetry doesn't fix is usually taken from those bands, and is only rough.", "Excitations within a partly filled d shell can absorb light far below this gap.", "An atomic sphere holds only a third to three quarters of a 4d or 5d ion's spin.", "Coordinates of k are in the reciprocal axes of the conventional cell.", "The remaining notes are on the crystal's structure and ground state.", "The gap in r²SCAN+U may be too narrow, but a U on Mo or W can also open a gap in a crystal that is really a metal.", "r²SCAN+U can choose the wrong magnetic order, or give one to a crystal that really has none."], "caution": "Some of these results are doubtful; see the notes after them.", "structure": {"cell": {"a": 6.584, "b": 7.077, "c": 20.091, "beta": 99.6}, "sites": [["Pb", "4e", 0.1697, 0.023, 0.2703], ["Pb", "4e", 0.1751, 0.1211, 0.5755], ["Mo", "4e", 0.4497, 0.6309, 0.6223], ["P", "4e", 0.0693, 0.1439, 0.9111], ["P", "4e", 0.3151, 0.6937, 0.4549], ["P", "4e", 0.3174, 0.5314, 0.2271], ["O", "4e", 0.0257, 0.1848, 0.4513], ["O", "4e", 0.13, 0.5526, 0.6256], ["O", "4e", 0.1741, 0.6715, 0.9113], ["O", "4e", 0.1797, 0.6789, 0.2522], ["O", "4e", 0.1814, 0.5057, 0.4656], ["O", "4e", 0.1869, 0.1441, 0.7037], ["O", "4e", 0.2227, 0.1809, 0.863], ["O", "4e", 0.3925, 0.7352, 0.026], ["O", "4e", 0.409, 0.6008, 0.1645], ["O", "4e", 0.4934, 0.516, 0.7194], ["O", "4e", 0.495, 0.6309, 0.4208]], "relaxed_in": "r²SCAN+U (U = 2.7 eV on Mo)", "starting_structure": "a measured one from the Crystallography Open Database"}, "values": {"band_gap_eV": 3.97, "gap_type": "indirect", "valence_top_at": "Γ", "conduction_bottom_at": "near k = (0.33, 0, −0.33)", "least_direct_gap_eV": 4.0, "least_direct_gap_at": "near k = (0.33, 0, −0.33)", "band_gap_with_spin_orbit_eV": null, "sizes_of_the_largest_moments_within_atomic_spheres_μB": {"Mo": 1.75}}, "ground_state": {"method": "r²SCAN+U", "program": "dft", "energy_above_hull_meV_per_atom": 0, "band_gap_eV": 3.95, "band_gap_with_spin_orbit_eV": 3.4, "magnetic_order": "antiferromagnetic"}, "notes_on_the_results": {"notes": ["HSE06 can hold up moments and open a false gap in a compound of a 4d or 5d metal that is really a metal, as many ruthenates and molybdates are.", "HSE06 with spin–orbit coupling isn't set up here for magnets. The change that the coupling makes in r²SCAN+U would leave a gap of 3.42 eV, but what it does to this partly filled shell there needn't hold in HSE06.", "The remaining notes are on the crystal's structure and ground state.", "The ground state's band edges weren't searched for again with spin–orbit coupling, so its gap with that may be too wide."]}, "run_times": {"this_property": ["HSE06 single point with band energies (68 atoms, 9 k-points, bands at 3 k-points, spin-polarised): 3.3 min on 32 vCPUs (Intel Xeon).", "PBEsol+U single point (68 atoms, 4 k-points, spin-polarised): 40 s on 4 vCPUs (Intel Xeon).", "HSE06 single point (68 atoms, 9 k-points, spin-polarised): 51 s on 32 vCPUs (AMD EPYC).", "Together these used 2.3 vCPU-hours."]}}